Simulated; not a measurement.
{"formula": "RbKFe2S4", "space_group": "C2", "property": "band gap", "method": {"name": "HSE06, without phonons or spin–orbit coupling", "program": "dft", "known_error": "In our tests on 44 magnetic insulators of 3d metals, HSE06 missed the measured gap, mostly an edge of absorption, by 0.7 eV on average, and was usually too wide."}, "notes": ["The least direct gap is taken within one spin.", "HSE06 can open a false gap in a magnetic chalcogenide, pnictide or intermetallic compound of V, Cr, Fe, Co or Ni that is really a metal, or make a real gap far too wide: in one of our tests three times the measured one.", "Coordinates of k are in the reciprocal axes of the conventional cell.", "The remaining notes are on the crystal's structure and ground state.", "r²SCAN+rVV10 can choose the wrong magnetic order, or give one to a crystal that really has none."], "values": {"band_gap_eV": 2.45, "gap_type": "indirect", "valence_top_at": "zone-boundary point k = (0, 0, 0.5)", "conduction_bottom_at": "zone-boundary point k = (0, 1, 0)", "least_direct_gap_eV": 2.62, "least_direct_gap_at": "zone-boundary point k = (0, 0, 0.5)"}, "structure": {"cell": {"a": 7.055, "b": 11.414, "c": 5.419, "beta": 112.82}, "sites": [["Rb", "2a", 0, 0, 0], ["K", "2b", 0, 0.2858, 0.5], ["Fe", "2a", 0, 0.6415, 0], ["Fe", "2b", 0, 0.6477, 0.5], ["S", "4c", 0.192, 0.5354, 0.3522], ["S", "4c", 0.1965, 0.752, 0.8543]], "relaxed_in": "r²SCAN+rVV10", "starting_structure": "a calculated one from the Open Quantum Materials Database"}, "ground_state": {"method": "r²SCAN+rVV10", "program": "dft", "energy_above_hull_meV_per_atom": 3, "band_gap_eV": 1.23, "magnetic_order": "ferrimagnetic"}, "notes_on_the_results": {"notes": ["Both edges belong to the spin of the positive moments.", "The remaining notes are on the crystal's structure and ground state.", "Its opposed Fe moments are equal, as in an antiferromagnet, and it counts as ferrimagnetic only because no symmetry relates their sites."]}, "run_times": {"this_property": ["HSE06 single point with band energies (8 atoms, 36 k-points, bands at 4 k-points, spin-polarised): 22 s on 16 vCPUs (Intel Xeon)."]}}